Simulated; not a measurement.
{"formula": "Cs4NpBr7", "space_group": "C2/m", "property": "relaxed structure and formation energy", "method": {"name": "r²SCAN+U (U = 1 eV on Np)", "program": "dft", "known_error": "On 18 oxides and halides of Np and Pu in our tests, each left out of the fit of its elements' energies, it missed measured formation enthalpies by 0.04 eV per atom on average, but, partly against estimated enthalpies, it put some halides 0.05 to 0.27 too low."}, "notes": ["A learned potential took the relaxation's first steps, and DFT finished it. No distortion of lower symmetry was looked for, except any that an order of spins or orbitals brings, so the crystal may be unstable against one.", "The values with spin–orbit coupling rest on a further run, with no atom moved and the spins started along c. All the others leave it out.", "The hull is built from a list of measured and predicted phases of these elements, in the same method. Most of those were relaxed by a learned potential and then loosely by DFT, which in a few left the potential's cell as it was.", "The energies of the metals with a U, and of O₂, F₂ and Cl₂, each have a shift that is fitted to measured formation enthalpies.", "In our tests on halides, partly against estimated enthalpies, the method favoured trivalent Np too much, by up to 0.25 eV per atom, which bears on the energy above the hull.", "A label such as Cs1 counts that element's sites, in the structure's order.", "The formation energy is relative to bcc Cs, Np's fitted energy and solid Br₂.", "Our list of phases has no other structure of this formula, so none was compared.", "The moments on neptunium are the spins alone, without the orbital moment, which opposes the spin and is usually as large or larger. The real moments on neptunium, and their order, may be quite different, or they may vanish.", "Neptunium has no stable isotope, so this crystal is radioactive.", "The formation energy isn't corrected for spin–orbit coupling.", "In our tests on NpO₂ and PuO₂, the gap in r²SCAN+U was 0.9 to 1.4 eV too narrow (against the measured gaps in McCleskey et al., J. Appl. Phys. 113, 013515, 2013).", "With spin–orbit coupling a gap in r²SCAN+U is usually too narrow, so it needn't be nearer the real one than the gap without.", "r²SCAN+U can choose the wrong magnetic order, or give one to a crystal that really has none."], "caution": "Some of these results are doubtful; see the notes after them.", "structure": {"cell": {"a": 18.189, "b": 5.923, "c": 12.339, "beta": 124.29}, "sites": [["Cs", "4i", 0.2685, 0, 0.6564], ["Cs", "4i", 0.4245, 0, 0.2363], ["Np", "2a", 0, 0, 0], ["Br", "2b", 0, 0.5, 0], ["Br", "4i", 0.0766, 0, 0.2757], ["Br", "4i", 0.17, 0, 0.034], ["Br", "4i", 0.3612, 0, 0.459]], "relaxed_in": "r²SCAN+U (U = 1 eV on Np)", "before_relaxation": {"source": "a calculated one from the Alexandria database", "space_group": "C2/m", "cell": {"a": 18.325, "b": 5.904, "c": 12.527, "beta": 123.18}, "sites": [["Cs", "4i", 0.2713, 0, 0.6618], ["Cs", "4i", 0.4266, 0, 0.2419], ["Np", "2a", 0, 0, 0], ["Br", "2b", 0, 0.5, 0], ["Br", "4i", 0.0708, 0, 0.2673], ["Br", "4i", 0.1689, 0, 0.0374], ["Br", "4i", 0.3603, 0, 0.4595]]}}, "values": {"formation_energy_eV_per_atom": -2.006, "energy_above_hull_meV_per_atom": 51, "band_gap_eV": 2.64, "gap_is_direct": false, "least_direct_gap_eV": 2.7, "density_g_per_cm3": 4.02, "volume_Å3_per_atom": 45.77, "magnetic_order": "ferromagnetic", "kind_of_order_is_decided_in_this_method": false, "net_moment_μB_per_formula_unit": 4.0, "band_gap_with_spin_orbit_eV": 2.52, "dimensions_of_bonding": 3, "is_polar": false, "nearest_neighbours_Å": {"Np–Br": 2.86, "Cs–Br": 3.53}, "neighbours": {"Cs1": "9 Br (7 at 3.55 to 3.97 and 2 at 4.45 Å)", "Cs2": "8 Br at 3.53 to 4.05 Å", "Np": "6 Br (2 at 2.86, 2 at 2.88 and 2 at 2.96 Å) [NpBr₆ octahedron, angles 86 to 94°]", "Br1": "2 Np at 2.96 Å (180° apart) and 4 Cs (2 at 3.86 and 2 at 3.95 Å)", "Br2": "1 Np at 2.86 Å and 5 Cs (2 at 3.84, 2 at 3.89 and 1 at 3.97 Å)", "Br3": "1 Np at 2.88 Å and 5 Cs (1 at 3.83, 2 at 4.05 and 2 at 4.45 Å)", "Br4": "5 Cs at 3.53 to 3.66 Å"}, "lowest_mixture_of_other_formulas": [{"formula": "Cs3NpBr6", "space_group": "P2_1/c", "share_of_atoms": 0.833, "formation_energy_eV_per_atom": -2.063, "structure_is_by_analogy": true}, {"formula": "CsBr", "space_group": "Pm-3m", "share_of_atoms": 0.167, "formation_energy_eV_per_atom": -2.027, "structure_is_from": "the Materials Project"}], "energy_above_that_mixture_meV_per_atom": 51}, "notes_on_the_results": {"notes": ["Through its 6 Br, Np shares corners with 2 Np (Np–Br–Np 180°). That count leaves out Cs.", "The magnetic order is undecided, since the lowest states are too close to rank with confidence.", "Occupations of the f shells' natural orbitals, out of 1 for each spin, with U = 1 eV on Np: Np, majority 1.00 × 4, 0.05, 0.03, 0.01 and minority 0.04 × 2, 0.03, 0.01 × 3, 0.00. These 5f orbitals are found without spin–orbit coupling, which would mix them, so the real states are combinations of them.", "The electrons with a U may settle in several states, and this is the lowest that a search found in this cell.", "The band gap is indirect, from Γ to the zone-boundary point k = (0.5, 0.5, 0). Both edges of the gap belong to the majority spin. The least direct gap within one spin lies at the zone-boundary point k = (0.5, 0.5, 0). Here k is in the reciprocal axes of the conventional cell."]}, "run_times": {"relaxation_and_ground_state": ["The learned potential PET-OMat, first guess at the structure, which DFT may not use (12 atoms): 10 s on 4 vCPUs (AMD EPYC).", "r²SCAN+U single point, 6 runs (12 atoms, spin-polarised): from 32 s (10 k-points, light settings) to 2.2 min (24 k-points) on 4 vCPUs (Intel Xeon), summing to 6.2 min.", "r²SCAN+U single point, 4 runs (24 atoms, 12 k-points, spin-polarised, light settings): 16 to 21 s each on 16 vCPUs (Intel Xeon), summing to 74 s.", "r²SCAN+U search for the lowest filling of the orbitals, 2 runs (12 atoms, 9 k-points, spin-polarised, light settings): 40 to 57 s each on 4 vCPUs (Intel Xeon).", "r²SCAN+U relaxation, 4 runs (spin-polarised): from 1.8 min (12 atoms, 80 k-points, 2 steps) to 7.2 min (24 atoms, 40 k-points, 2 steps) on 16 vCPUs (Intel Xeon), summing to 14 min.", "r²SCAN+U single point with band energies, 3 runs (12 atoms, spin-polarised): from 36 s (16 k-points, bands at 15 k-points) to 69 s (80 k-points, bands at 24 k-points) on 16 vCPUs (Intel Xeon), summing to 2.6 min.", "r²SCAN+U+SOC single point with band energies, 2 runs (12 atoms, 16 k-points): 3.1 min (bands at 15 k-points) and 22 min (with a search for the band edges over many further k-points) on 16 vCPUs (Intel Xeon).", "Together these used 12 vCPU-hours."]}}